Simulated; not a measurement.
{"material": "monolayer GaTe on Ti(10-10)", "family": "contacts to monolayer semiconductors", "design": {"channel": "GaTe", "contact": "Ti", "face": "(10-10)"}, "system": "monolayer GaTe on Ti(10-10)", "channel": "GaTe", "contact": "Ti", "contact_structure": "hcp", "contact_face": "(10-10)", "method": "One unstrained sheet on a slab of the contact, relaxed in r²SCAN+rVV10 by our DFT code, with 0.1 eV of Gaussian smearing, from a structure that the learned potential PET-MAD had chosen and relaxed. The free sheet's HSE06 band edges, with spin–orbit shifts from r²SCAN in VASP, are placed by the electrostatic potential at the sheet's innermost atoms. The values are the cells' weighted mean.", "check_against_measurements": {"summary": "Against published spectra of 18 monolayers on clean conductors (such as those of Bruix et al.), hole barriers were 0.20 eV off (root mean square, and 0.64 at worst), and the change from one channel to another 0.13 eV off, while three monolayer transistors' electron barriers (Xing et al. and Liu et al.) were 0.16 to 0.63 eV under the calculated ones. The change from one contact to another is much less sure: in those spectra it was 0.23 eV off, no better than predicting no change (0.20), and in devices, mostly of thicker flakes that were calculated as one sheet, it was 0.34 eV off against 0.42, a gain that rests on one laboratory's series, with only 5 of 14 large calculated changes measured at half their size or more. One more measured contact gave no result, as its relaxation didn't settle. A later comparison, with one spectrum each of MoSSe, WSSe, PtTe₂, phosphorene, arsenene and PbI₂ (such as that of Sakano et al.), was worse: their hole barriers were 0.38 eV off (0.73 for phosphorene), and a change of channel 0.41 eV, against 0.73 for predicting none. Beyond those, only the dichalcogenides of Mo and W, PtSe₂, InSe and GaSe were compared. The other properties, the metallic compounds and most of the other contacts weren't.", "properties": {"electron barrier": {"bar": "missed, with an error of 0.23 eV in a change of contact in spectra, against 0.20 for predicting no change, though it met the bar in devices and, over all the spectra, for a change of channel", "least_change_taken_as_resolved": "0.45 eV"}, "hole barrier": {"bar": "missed, with an error of 0.23 eV in a change of contact in spectra, against 0.20 for predicting no change, though it met the bar in devices and, over all the spectra, for a change of channel", "least_change_taken_as_resolved": "0.45 eV"}}, "failed": {"a barrier's change between two contacts, against spectra": "an error in a change of 0.23 eV, against a bar of 0.40 and 0.20 for predicting no change, though it beat that against devices"}}, "limits": "This is an ideal, clean and static contact to an undoped sheet, unlike a metal that is evaporated straight onto one. The free sheet's edges are moved rigidly, which leaves out the contact's screening of the gap and the mixing of their states. Barriers read from transistors can be far lower. Only pure Fe, Co and Ni have spin, and no charge density wave is looked for, though a contact's free top layer can relax into one. The sheet can shift one thin slab's work function by up to about 0.3 eV.", "caution": "Some of these results are doubtful; see the notes after them.", "definitions": "The electron barrier is the sheet's conduction edge less the Fermi level, and the hole barrier the Fermi level less its valence edge. The spacing is between the two facing planes of atoms. The work of separation parts the two without letting either relax.", "free_sheet": {"structure": "GaSe type", "lattice_A": [4.064, 4.064], "ionisation_energy_eV": 5.626, "electron_affinity_eV": 3.504}, "values": {"electron_barrier_eV": 1.272, "hole_barrier_eV": 0.85, "work_function_of_slab_underside_eV": 3.727, "vacuum_level_change_on_adding_sheet_eV": 1.084, "rigid_work_of_separation_J_per_m2": 4.231, "spacing_between_outer_planes_A": 1.564}, "cells": [{"contact_thickness": "8 planes", "contact_strains": [-0.0179, -0.0321], "area_A2": 128.72, "weight": 0.5, "values": {"electron_barrier_eV": 1.351, "hole_barrier_eV": 0.772, "work_function_of_slab_underside_eV": 3.695, "vacuum_level_change_on_adding_sheet_eV": 1.218, "rigid_work_of_separation_J_per_m2": 4.286, "spacing_between_outer_planes_A": 1.637}, "largest_force_eV_per_A": 0.019, "structure_from_learned_potential": {"cell_A": [[-2.032, 10.558, 0.0], [-12.192, 0.0, 0.0], [0.0, 0.0, 30.601]], "symbols": ["Ga", "Ga", "Te", "Te", "Ga", "Ga", "Te", "Te", "Ga", "Ga", "Te", "Te", "Ga", "Ga", "Te", "Te", "Ga", "Ga", "Te", "Te", "Ga", "Ga", "Te", "Te", "Ga", "Ga", "Te", "Te", "Ga", "Ga", "Te", "Te", "Ga", "Ga", "Te", "Te", "Ti", "Ti", "Ti", "Ti", "Ti", "Ti", "Ti", "Ti", "Ti", "Ti", "Ti", "Ti", "Ti", "Ti", "Ti", "Ti", "Ti", "Ti", "Ti", "Ti", "Ti", "Ti", "Ti", "Ti", "Ti", "Ti", "Ti", "Ti", "Ti", "Ti", "Ti", "Ti", "Ti", "Ti", "Ti", "Ti", "Ti", "Ti", "Ti", "Ti", "Ti", "Ti", "Ti", "Ti", "Ti", "Ti", "Ti", "Ti", "Ti", "Ti", "Ti", "Ti", "Ti", "Ti", "Ti", "Ti", "Ti", "Ti", "Ti", "Ti", "Ti", "Ti", "Ti", "Ti", "Ti", "Ti", "Ti", "Ti", "Ti", "Ti", "Ti", "Ti", "Ti", "Ti", "Ti", "Ti", "Ti", "Ti", "Ti", "Ti"], "positions_A": [[-13.033, 7.306, 22.082], [-11.678, 6.624, 20.156], [-13.224, 9.733, 23.181], [-12.459, 9.315, 18.575], [-14.958, 11.132, 21.648], [-14.429, 11.595, 19.147], [-15.196, 13.058, 23.534], [-15.356, 13.53, 16.884], [-17.007, 14.334, 22.035], [-16.262, 14.252, 19.752], [-17.376, 16.828, 22.916], [-16.647, 16.563, 18.474], [-9.435, 7.34, 21.726], [-9.74, 8.228, 19.148], [-9.029, 9.572, 23.204], [-7.498, 10.18, 17.104], [-11.099, 10.916, 22.175], [-10.874, 11.091, 19.766], [-10.829, 13.335, 23.178], [-11.839, 13.419, 18.538], [-13.143, 14.354, 22.378], [-13.789, 14.625, 20.064], [-13.081, 16.739, 23.601], [-12.508, 16.764, 17.075], [-4.911, 7.276, 21.122], [-5.003, 7.248, 18.65], [-4.93, 9.64, 22.382], [-3.556, 9.071, 17.098], [-7.158, 10.798, 21.651], [-8.446, 10.409, 19.635], [-7.071, 13.172, 22.833], [-5.834, 12.535, 18.752], [-9.053, 14.042, 21.186], [-8.939, 13.013, 18.836], [-9.118, 16.609, 22.092], [-8.56, 15.678, 17.146], [0.237, 0.499, 16.384], [-0.991, 5.553, 15.985], [-2.838, 0.881, 16.188], [-3.782, 6.23, 16.001], [-5.315, 2.394, 16.216], [-6.148, 7.776, 16.134], [-8.022, 2.954, 16.123], [-9.044, 8.269, 15.939], [-10.709, 3.727, 15.954], [-11.554, 9.364, 15.957], [-13.906, 8.072, 14.879], [-12.546, 2.518, 14.422], [-4.29, 9.036, 14.508], [-3.038, 3.646, 14.779], [-6.795, 10.065, 14.492], [-5.712, 4.722, 14.579], [-7.299, 0.468, 14.915], [-8.437, 5.726, 15.019], [-9.915, 1.45, 14.638], [-11.202, 6.903, 14.56], [-12.903, 10.03, 13.382], [-11.887, 4.751, 13.382], [-1.321, 0.528, 13.382], [-2.337, 5.807, 13.382], [-3.962, 1.584, 13.382], [-4.978, 6.863, 13.382], [-6.604, 2.64, 13.382], [-7.62, 7.919, 13.382], [-9.245, 3.695, 13.382], [-10.261, 8.974, 13.382], [-12.395, 7.391, 12.132], [-11.379, 2.112, 12.132], [-2.845, 8.446, 12.132], [-1.829, 3.168, 12.132], [-5.486, 9.502, 12.132], [-4.47, 4.223, 12.132], [-8.128, 10.558, 12.132], [-7.112, 5.279, 12.132], [-8.737, 1.056, 12.132], [-9.753, 6.335, 12.132], [-11.582, 9.502, 10.652], [-10.566, 4.223, 10.652], [0.0, 0.0, 10.652], [-1.016, 5.279, 10.652], [-2.642, 1.056, 10.652], [-3.658, 6.335, 10.652], [-5.283, 2.112, 10.652], [-6.299, 7.391, 10.652], [-7.924, 3.168, 10.652], [-8.94, 8.446, 10.652], [-11.074, 6.863, 9.507], [-10.058, 1.584, 9.507], [-13.716, 7.919, 9.507], [-12.7, 2.64, 9.507], [-4.165, 8.974, 9.507], [-3.15, 3.695, 9.507], [-6.807, 10.03, 9.507], [-5.791, 4.751, 9.507], [-7.416, 0.528, 9.507], [-8.432, 5.807, 9.507], [-10.261, 8.974, 8.047], [-9.245, 3.695, 8.047], [-12.903, 10.03, 8.047], [-11.887, 4.751, 8.047], [-1.321, 0.528, 8.047], [-2.337, 5.807, 8.047], [-3.962, 1.584, 8.047], [-4.978, 6.863, 8.047], [-6.604, 2.64, 8.047], [-7.62, 7.919, 8.047], [-9.753, 6.335, 7.0], [-8.737, 1.056, 7.0], [-12.395, 7.391, 7.0], [-11.379, 2.112, 7.0], [-2.845, 8.446, 7.0], [-1.829, 3.168, 7.0], [-5.486, 9.502, 7.0], [-4.47, 4.223, 7.0], [-8.128, 10.558, 7.0], [-7.112, 5.279, 7.0]]}, "structure_after_dft": {"cell_A": [[-2.032, 10.558, 0.0], [-12.192, 0.0, 0.0], [0.0, 0.0, 30.601]], "symbols": ["Ga", "Ga", "Te", "Te", "Ga", "Ga", "Te", "Te", "Ga", "Ga", "Te", "Te", "Ga", "Ga", "Te", "Te", "Ga", "Ga", "Te", "Te", "Ga", "Ga", "Te", "Te", "Ga", "Ga", "Te", "Te", "Ga", "Ga", "Te", "Te", "Ga", "Ga", "Te", "Te", "Ti", "Ti", "Ti", "Ti", "Ti", "Ti", "Ti", "Ti", "Ti", "Ti", "Ti", "Ti", "Ti", "Ti", "Ti", "Ti", "Ti", "Ti", "Ti", "Ti", "Ti", "Ti", "Ti", "Ti", "Ti", "Ti", "Ti", "Ti", "Ti", "Ti", "Ti", "Ti", "Ti", "Ti", "Ti", "Ti", "Ti", "Ti", "Ti", "Ti", "Ti", "Ti", "Ti", "Ti", "Ti", "Ti", "Ti", "Ti", "Ti", "Ti", "Ti", "Ti", "Ti", "Ti", "Ti", "Ti", "Ti", "Ti", "Ti", "Ti", "Ti", "Ti", "Ti", "Ti", "Ti", "Ti", "Ti", "Ti", "Ti", "Ti", "Ti", "Ti", "Ti", "Ti", "Ti", "Ti", "Ti", "Ti", "Ti", "Ti"], "positions_A": [[-13.046, 7.178, 21.952], [-11.415, 6.335, 20.297], [-13.261, 9.606, 23.096], [-12.597, 9.421, 18.584], [-15.124, 10.996, 21.697], [-14.619, 11.739, 19.312], [-15.315, 12.928, 23.584], [-15.373, 13.624, 16.886], [-17.049, 14.259, 22.047], [-16.304, 14.37, 19.744], [-17.429, 16.78, 22.807], [-16.532, 16.691, 18.457], [-9.5, 7.164, 21.674], [-9.895, 9.178, 18.201], [-9.102, 9.358, 23.227], [-7.118, 9.961, 17.224], [-11.1, 10.803, 22.22], [-10.852, 11.075, 19.813], [-10.841, 13.239, 23.16], [-11.979, 13.22, 18.337], [-13.215, 14.156, 22.424], [-13.781, 14.408, 20.074], [-13.183, 16.562, 23.615], [-12.454, 16.865, 17.149], [-4.993, 7.264, 20.995], [-4.843, 7.284, 18.495], [-5.035, 9.486, 22.484], [-3.363, 9.228, 16.98], [-7.239, 10.673, 21.784], [-8.355, 10.423, 19.665], [-7.167, 13.126, 22.742], [-5.934, 12.738, 18.656], [-9.142, 14.004, 21.046], [-9.007, 12.894, 18.67], [-9.141, 16.542, 22.028], [-8.656, 15.667, 17.151], [0.527, 0.792, 16.684], [-0.94, 5.636, 15.979], [-2.788, 0.924, 16.186], [-3.769, 6.231, 16.013], [-5.296, 2.45, 16.121], [-6.192, 7.588, 15.967], [-8.06, 2.95, 16.056], [-8.951, 8.343, 15.879], [-10.714, 3.863, 15.905], [-11.526, 9.312, 15.982], [-13.867, 8.061, 14.774], [-12.524, 2.523, 14.444], [-4.345, 9.075, 14.472], [-3.038, 3.666, 14.746], [-6.824, 10.094, 14.512], [-5.7, 4.742, 14.582], [-7.292, 0.474, 15.044], [-8.442, 5.718, 14.905], [-9.91, 1.467, 14.62], [-11.174, 6.898, 14.546], [-12.903, 10.03, 13.428], [-11.887, 4.751, 13.428], [-1.321, 0.528, 13.428], [-2.337, 5.807, 13.428], [-3.962, 1.584, 13.428], [-4.978, 6.863, 13.428], [-6.604, 2.64, 13.428], [-7.62, 7.919, 13.428], [-9.245, 3.695, 13.428], [-10.261, 8.974, 13.428], [-12.395, 7.391, 12.131], [-11.379, 2.112, 12.131], [-2.845, 8.446, 12.131], [-1.829, 3.168, 12.131], [-5.486, 9.502, 12.131], [-4.47, 4.223, 12.131], [-8.128, 10.558, 12.131], [-7.112, 5.279, 12.131], [-8.737, 1.056, 12.131], [-9.753, 6.335, 12.131], [-11.582, 9.502, 10.658], [-10.566, 4.223, 10.658], [0.0, 0.0, 10.658], [-1.016, 5.279, 10.658], [-2.642, 1.056, 10.658], [-3.658, 6.335, 10.658], [-5.283, 2.112, 10.658], [-6.299, 7.391, 10.658], [-7.924, 3.168, 10.658], [-8.94, 8.446, 10.658], [-11.074, 6.863, 9.577], [-10.058, 1.584, 9.577], [-13.716, 7.919, 9.577], [-12.7, 2.64, 9.577], [-4.165, 8.974, 9.577], [-3.15, 3.695, 9.577], [-6.807, 10.03, 9.577], [-5.791, 4.751, 9.577], [-7.416, 0.528, 9.577], [-8.432, 5.807, 9.577], [-10.261, 8.974, 8.027], [-9.245, 3.695, 8.027], [-12.903, 10.03, 8.027], [-11.887, 4.751, 8.027], [-1.321, 0.528, 8.027], [-2.337, 5.807, 8.027], [-3.962, 1.584, 8.027], [-4.978, 6.863, 8.027], [-6.604, 2.64, 8.027], [-7.62, 7.919, 8.027], [-9.753, 6.335, 7.05], [-8.737, 1.056, 7.05], [-12.395, 7.391, 7.05], [-11.379, 2.112, 7.05], [-2.845, 8.446, 7.05], [-1.829, 3.168, 7.05], [-5.486, 9.502, 7.05], [-4.47, 4.223, 7.05], [-8.128, 10.558, 7.05], [-7.112, 5.279, 7.05]]}}, {"contact_thickness": "10 planes", "contact_strains": [-0.0179, -0.0321], "area_A2": 128.72, "weight": 0.5, "values": {"electron_barrier_eV": 1.194, "hole_barrier_eV": 0.929, "work_function_of_slab_underside_eV": 3.759, "vacuum_level_change_on_adding_sheet_eV": 0.949, "rigid_work_of_separation_J_per_m2": 4.176, "spacing_between_outer_planes_A": 1.491}, "largest_force_eV_per_A": 0.033, "structure_from_learned_potential": {"cell_A": [[-2.032, 10.558, 0.0], [-12.192, 0.0, 0.0], [0.0, 0.0, 33.01]], "symbols": ["Ga", "Ga", "Te", "Te", "Ga", "Ga", "Te", "Te", "Ga", "Ga", "Te", "Te", "Ga", "Ga", "Te", "Te", "Ga", "Ga", "Te", "Te", "Ga", "Ga", "Te", "Te", "Ga", "Ga", "Te", "Te", "Ga", "Ga", "Te", "Te", "Ga", "Ga", "Te", "Te", "Ti", "Ti", "Ti", "Ti", "Ti", "Ti", "Ti", "Ti", "Ti", "Ti", "Ti", "Ti", "Ti", "Ti", "Ti", "Ti", "Ti", "Ti", "Ti", "Ti", "Ti", "Ti", "Ti", "Ti", "Ti", "Ti", "Ti", "Ti", "Ti", "Ti", "Ti", "Ti", "Ti", "Ti", "Ti", "Ti", "Ti", "Ti", "Ti", "Ti", "Ti", "Ti", "Ti", "Ti", "Ti", "Ti", "Ti", "Ti", "Ti", "Ti", "Ti", "Ti", "Ti", "Ti", "Ti", "Ti", "Ti", "Ti", "Ti", "Ti", "Ti", "Ti", "Ti", "Ti", "Ti", "Ti", "Ti", "Ti", "Ti", "Ti", "Ti", "Ti", "Ti", "Ti", "Ti", "Ti", "Ti", "Ti", "Ti", "Ti", "Ti", "Ti", "Ti", "Ti", "Ti", "Ti", "Ti", "Ti", "Ti", "Ti", "Ti", "Ti", "Ti", "Ti", "Ti", "Ti", "Ti", "Ti", "Ti", "Ti"], "positions_A": [[-9.936, 0.287, 24.18], [-9.612, 0.796, 21.817], [-10.358, 2.649, 25.381], [-12.055, 2.339, 19.673], [-12.139, 3.815, 23.782], [-11.901, 4.452, 21.407], [-12.038, 6.246, 24.926], [-11.47, 7.107, 19.804], [-14.232, 7.134, 23.686], [-14.148, 6.756, 21.148], [-14.228, 9.559, 24.879], [-13.571, 9.595, 20.924], [-6.11, 0.385, 24.655], [-5.422, 0.632, 22.324], [-6.42, 2.895, 25.417], [-6.578, 2.932, 21.191], [-8.524, 3.874, 23.774], [-9.432, 3.285, 21.294], [-8.164, 6.158, 25.371], [-8.065, 5.855, 20.059], [-9.903, 7.626, 23.993], [-8.516, 8.128, 21.895], [-10.182, 9.667, 25.736], [-9.357, 10.317, 20.238], [-2.27, 0.141, 23.986], [-2.961, 1.038, 21.684], [-2.016, 2.682, 25.083], [-3.458, 3.854, 19.863], [-4.217, 3.963, 24.446], [-4.721, 4.528, 22.185], [-3.849, 6.308, 25.576], [-4.801, 6.924, 21.119], [-6.032, 7.595, 24.694], [-6.094, 8.849, 22.566], [-6.038, 9.983, 26.01], [-5.52, 9.819, 19.52], [-0.116, -0.149, 18.474], [-1.04, 5.051, 18.967], [-2.444, 1.552, 18.664], [-3.563, 6.42, 18.608], [-5.317, 1.804, 18.775], [-6.22, 7.315, 18.609], [-7.906, 3.146, 18.691], [-9.071, 8.058, 18.616], [-10.351, 4.565, 18.94], [-11.645, 9.675, 18.685], [-13.571, 7.822, 17.607], [-12.74, 2.732, 17.104], [-4.137, 8.935, 17.249], [-3.141, 3.732, 17.156], [-6.928, 10.033, 17.22], [-5.667, 4.672, 17.475], [-7.485, 0.559, 17.448], [-8.306, 5.719, 17.241], [-10.154, 1.665, 17.488], [-11.021, 6.788, 17.151], [-12.903, 10.03, 16.005], [-11.887, 4.751, 16.005], [-1.321, 0.528, 16.005], [-2.337, 5.807, 16.005], [-3.962, 1.584, 16.005], [-4.978, 6.863, 16.005], [-6.604, 2.64, 16.005], [-7.62, 7.919, 16.005], [-9.245, 3.695, 16.005], [-10.261, 8.974, 16.005], [-12.395, 7.391, 14.771], [-11.379, 2.112, 14.771], [-2.845, 8.446, 14.771], [-1.829, 3.168, 14.771], [-5.486, 9.502, 14.771], [-4.47, 4.223, 14.771], [-8.128, 10.558, 14.771], [-7.112, 5.279, 14.771], [-8.737, 1.056, 14.771], [-9.753, 6.335, 14.771], [-11.582, 9.502, 13.252], [-10.566, 4.223, 13.252], [0.0, 0.0, 13.252], [-1.016, 5.279, 13.252], [-2.642, 1.056, 13.252], [-3.658, 6.335, 13.252], [-5.283, 2.112, 13.252], [-6.299, 7.391, 13.252], [-7.924, 3.168, 13.252], [-8.94, 8.446, 13.252], [-11.074, 6.863, 12.153], [-10.058, 1.584, 12.153], [-13.716, 7.919, 12.153], [-12.7, 2.64, 12.153], [-4.165, 8.974, 12.153], [-3.15, 3.695, 12.153], [-6.807, 10.03, 12.153], [-5.791, 4.751, 12.153], [-7.416, 0.528, 12.153], [-8.432, 5.807, 12.153], [-10.261, 8.974, 10.631], [-9.245, 3.695, 10.631], [-12.903, 10.03, 10.631], [-11.887, 4.751, 10.631], [-1.321, 0.528, 10.631], [-2.337, 5.807, 10.631], [-3.962, 1.584, 10.631], [-4.978, 6.863, 10.631], [-6.604, 2.64, 10.631], [-7.62, 7.919, 10.631], [-9.753, 6.335, 9.503], [-8.737, 1.056, 9.503], [-12.395, 7.391, 9.503], [-11.379, 2.112, 9.503], [-2.845, 8.446, 9.503], [-1.829, 3.168, 9.503], [-5.486, 9.502, 9.503], [-4.47, 4.223, 9.503], [-8.128, 10.558, 9.503], [-7.112, 5.279, 9.503], [-8.94, 8.446, 8.035], [-7.924, 3.168, 8.035], [-11.582, 9.502, 8.035], [-10.566, 4.223, 8.035], [0.0, 0.0, 8.035], [-1.016, 5.279, 8.035], [-2.642, 1.056, 8.035], [-3.658, 6.335, 8.035], [-5.283, 2.112, 8.035], [-6.299, 7.391, 8.035], [-8.432, 5.807, 7.0], [-7.416, 0.528, 7.0], [-11.074, 6.863, 7.0], [-10.058, 1.584, 7.0], [-13.716, 7.919, 7.0], [-12.7, 2.64, 7.0], [-4.165, 8.974, 7.0], [-3.15, 3.695, 7.0], [-6.807, 10.03, 7.0], [-5.791, 4.751, 7.0]]}, "structure_after_dft": {"cell_A": [[-2.032, 10.558, 0.0], [-12.192, 0.0, 0.0], [0.0, 0.0, 33.01]], "symbols": ["Ga", "Ga", "Te", "Te", "Ga", "Ga", "Te", "Te", "Ga", "Ga", "Te", "Te", "Ga", "Ga", "Te", "Te", "Ga", "Ga", "Te", "Te", "Ga", "Ga", "Te", "Te", "Ga", "Ga", "Te", "Te", "Ga", "Ga", "Te", "Te", "Ga", "Ga", "Te", "Te", "Ti", "Ti", "Ti", "Ti", "Ti", "Ti", "Ti", "Ti", "Ti", "Ti", "Ti", "Ti", "Ti", "Ti", "Ti", "Ti", "Ti", "Ti", "Ti", "Ti", "Ti", "Ti", "Ti", "Ti", "Ti", "Ti", "Ti", "Ti", "Ti", "Ti", "Ti", "Ti", "Ti", "Ti", "Ti", "Ti", "Ti", "Ti", "Ti", "Ti", "Ti", "Ti", "Ti", "Ti", "Ti", "Ti", "Ti", "Ti", "Ti", "Ti", "Ti", "Ti", "Ti", "Ti", "Ti", "Ti", "Ti", "Ti", "Ti", "Ti", "Ti", "Ti", "Ti", "Ti", "Ti", "Ti", "Ti", "Ti", "Ti", "Ti", "Ti", "Ti", "Ti", "Ti", "Ti", "Ti", "Ti", "Ti", "Ti", "Ti", "Ti", "Ti", "Ti", "Ti", "Ti", "Ti", "Ti", "Ti", "Ti", "Ti", "Ti", "Ti", "Ti", "Ti", "Ti", "Ti", "Ti", "Ti", "Ti", "Ti"], "positions_A": [[-10.046, 1.132, 23.114], [-9.697, 1.718, 20.552], [-10.279, 3.023, 25.088], [-12.34, 2.392, 19.885], [-12.182, 4.364, 23.841], [-12.309, 4.731, 21.413], [-12.004, 6.81, 24.814], [-11.275, 7.047, 19.885], [-14.182, 7.545, 23.421], [-14.147, 6.765, 20.973], [-14.145, 10.173, 24.255], [-13.359, 9.445, 20.713], [-5.988, 0.806, 24.435], [-5.294, 0.594, 22.124], [-6.365, 3.265, 25.426], [-6.766, 2.735, 21.391], [-8.35, 4.515, 23.933], [-9.574, 4.296, 21.68], [-8.176, 6.801, 25.366], [-7.831, 5.484, 19.77], [-9.86, 7.914, 23.559], [-8.602, 7.95, 21.347], [-10.387, 10.257, 24.763], [-8.787, 10.351, 19.761], [-2.256, 0.85, 23.812], [-3.013, 1.281, 21.431], [-1.923, 3.146, 25.232], [-3.62, 3.98, 19.779], [-4.122, 4.327, 24.494], [-4.794, 4.304, 22.183], [-3.8, 6.797, 25.357], [-4.849, 6.782, 21.251], [-5.971, 8.105, 24.548], [-6.389, 8.77, 22.25], [-5.911, 10.44, 25.839], [-4.828, 9.635, 19.643], [-0.166, -0.087, 18.514], [-1.08, 5.043, 18.895], [-2.633, 1.555, 18.73], [-3.634, 6.561, 18.653], [-5.37, 2.036, 18.798], [-6.21, 7.423, 18.728], [-7.956, 2.839, 18.768], [-8.95, 7.976, 18.583], [-10.394, 4.403, 18.949], [-11.418, 9.854, 18.782], [-13.485, 7.86, 17.957], [-12.752, 2.694, 17.19], [-3.982, 8.906, 17.172], [-3.135, 3.736, 17.132], [-6.781, 10.026, 17.506], [-5.775, 4.734, 17.535], [-7.471, 0.543, 17.198], [-8.431, 5.728, 17.152], [-10.165, 1.668, 17.6], [-11.079, 6.804, 17.201], [-12.903, 10.03, 16.102], [-11.887, 4.751, 16.102], [-1.321, 0.528, 16.102], [-2.337, 5.807, 16.102], [-3.962, 1.584, 16.102], [-4.978, 6.863, 16.102], [-6.604, 2.64, 16.102], [-7.62, 7.919, 16.102], [-9.245, 3.695, 16.102], [-10.261, 8.974, 16.102], [-12.395, 7.391, 14.805], [-11.379, 2.112, 14.805], [-2.845, 8.446, 14.805], [-1.829, 3.168, 14.805], [-5.486, 9.502, 14.805], [-4.47, 4.223, 14.805], [-8.128, 10.558, 14.805], [-7.112, 5.279, 14.805], [-8.737, 1.056, 14.805], [-9.753, 6.335, 14.805], [-11.582, 9.502, 13.286], [-10.566, 4.223, 13.286], [0.0, 0.0, 13.286], [-1.016, 5.279, 13.286], [-2.642, 1.056, 13.286], [-3.658, 6.335, 13.286], [-5.283, 2.112, 13.286], [-6.299, 7.391, 13.286], [-7.924, 3.168, 13.286], [-8.94, 8.446, 13.286], [-11.074, 6.863, 12.248], [-10.058, 1.584, 12.248], [-13.716, 7.919, 12.248], [-12.7, 2.64, 12.248], [-4.165, 8.974, 12.248], [-3.15, 3.695, 12.248], [-6.807, 10.03, 12.248], [-5.791, 4.751, 12.248], [-7.416, 0.528, 12.248], [-8.432, 5.807, 12.248], [-10.261, 8.974, 10.684], [-9.245, 3.695, 10.684], [-12.903, 10.03, 10.684], [-11.887, 4.751, 10.684], [-1.321, 0.528, 10.684], [-2.337, 5.807, 10.684], [-3.962, 1.584, 10.684], [-4.978, 6.863, 10.684], [-6.604, 2.64, 10.684], [-7.62, 7.919, 10.684], [-9.753, 6.335, 9.62], [-8.737, 1.056, 9.62], [-12.395, 7.391, 9.62], [-11.379, 2.112, 9.62], [-2.845, 8.446, 9.62], [-1.829, 3.168, 9.62], [-5.486, 9.502, 9.62], [-4.47, 4.223, 9.62], [-8.128, 10.558, 9.62], [-7.112, 5.279, 9.62], [-8.94, 8.446, 8.086], [-7.924, 3.168, 8.086], [-11.582, 9.502, 8.086], [-10.566, 4.223, 8.086], [0.0, 0.0, 8.086], [-1.016, 5.279, 8.086], [-2.642, 1.056, 8.086], [-3.658, 6.335, 8.086], [-5.283, 2.112, 8.086], [-6.299, 7.391, 8.086], [-8.432, 5.807, 7.124], [-7.416, 0.528, 7.124], [-11.074, 6.863, 7.124], [-10.058, 1.584, 7.124], [-13.716, 7.919, 7.124], [-12.7, 2.64, 7.124], [-4.165, 8.974, 7.124], [-3.15, 3.695, 7.124], [-6.807, 10.03, 7.124], [-5.791, 4.751, 7.124]]}}], "notes_on_the_results": {"notes": ["in the first cell, the contact's top atoms have rearranged, by up to 1.08 Å over the learned potential's relaxation and DFT's, while the slab's underside was held flat, so the barriers and the step in the vacuum level include any change that this makes in the contact", "in the first cell, the atoms of the sheet's lowest plane lie from 0.81 to 2.58 Å over the contact's top plane, and the barriers are means over places that differ by up to 0.40 eV", "in the second cell, the contact's top atoms have rearranged, by up to 0.63 Å over the learned potential's relaxation and DFT's, while the slab's underside was held flat, so the barriers and the step in the vacuum level include any change that this makes in the contact", "in the second cell, the atoms of the sheet's lowest plane lie from 0.90 to 2.65 Å over the contact's top plane, and the barriers are means over places that differ by up to 0.36 eV", "a bond in the sheet has changed by over 10%, so the barriers only say where the free sheet's edges would lie"]}, "run_times": ["starting structure from the learned potential PET-MAD, 2 runs (116 to 136 atoms): 140 to 174 s each on 16 vCPUs (AMD EPYC).", "r²SCAN+rVV10 relaxation in our DFT code, 3 runs (116 to 136 atoms): 648 to 5,453 s each on 60 vCPUs (AMD EPYC, Intel Xeon).", "r²SCAN+rVV10 single point in our DFT code, 2 runs (116 to 136 atoms): 308 to 401 s each on 60 vCPUs (AMD EPYC, Intel Xeon).", "r²SCAN+rVV10 single points on the whole and its two parts in our DFT code, 2 runs (116 to 136 atoms): 352 to 668 s each on 60 vCPUs (AMD EPYC, Intel Xeon)."]}